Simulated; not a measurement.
{"formula": "In10IrS10", "space_group": "Pbam", "property": "magnetic ground state among collinear orders", "method": {"name": "r²SCAN+rVV10", "program": "dft", "known_error": "On metals with no moment on V to Ni or in an f shell in our tests, it told rightly whether a magnet has a net moment or is an antiferromagnet in 4 of 7, gave moments to 7 of 18 that have no magnetic order, and made weak magnets' moments several times too large."}, "notes": ["The moments are spins alone, and a site's is that within a sphere whose radius is about 0.4 of its atom's shortest bond.", "A label such as In1 counts that element's sites, in the structure's order.", "The values with spin–orbit coupling rest on a further run, with no atom moved and the spins started along c. All the others leave it out.", "The polarisation is averaged over about 0.1 eV.", "r²SCAN+rVV10 can give a metal moments that are too large, or that the real one lacks, and can choose the wrong order."], "caution": "Some of these results are doubtful; see the notes after them.", "values": {"magnetic_order": "ferromagnetic", "kind_of_order_is_decided_in_this_method": true, "net_moment_μB_per_formula_unit": 0.96, "magnetisation_T": 0.022, "site_moments_μB": {"In1": 0.08, "S1": 0.03, "S4": 0.03}, "spin_polarisation_at_fermi_level_percent": 40, "with_spin_orbit": {"net_spin_moment_μB_per_formula_unit": 0.95}, "without_it_on_the_same_k_points": {"net_spin_moment_μB_per_formula_unit": 0.96}, "list_of_orders": [{"order": "parallel spins", "energy_meV_per_magnetic_atom": 0}, {"order": "no moments", "energy_meV_per_magnetic_atom": 31}]}, "structure": {"cell": {"a": 11.383, "b": 11.875, "c": 7.591}, "sites": [["In", "4e", 0, 0, 0.2219], ["In", "4g", 0.1464, 0.3353, 0], ["In", "4h", 0.1359, 0.2777, 0.5], ["In", "8i", 0.1262, 0.5836, 0.2501], ["Ir", "2c", 0, 0.5, 0], ["S", "4g", 0.1171, 0.8824, 0], ["S", "4h", 0.0808, 0.724, 0.5], ["S", "4h", 0.228, 0.4605, 0.5], ["S", "8i", 0.1622, 0.1682, 0.2267]], "relaxed_in": "r²SCAN+rVV10", "starting_structure": "a calculated one from the Open Quantum Materials Database"}, "ground_state": {"method": "r²SCAN+rVV10", "program": "dft", "energy_above_hull_meV_per_atom": 45}, "notes_on_the_results": {"notes": ["By their coarse meshes of k-points, the list's energies can be several meV off.", "This is the lowest state found from seven collinear starts. The list's distances and energies, per magnetic atom, are from rougher runs with fewer k-points, on the structure relaxed from parallel spins. With the full k-points, and relaxed only where that promised a gain, the best other state lies 31 meV per magnetic atom higher. Most of the moment lies outside the spheres of the atoms that count as magnetic, so these energies aren't couplings between those atoms' spins. The atoms that count as magnetic here are 1/5 of the In."]}}